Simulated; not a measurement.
{"subject": "A step of wet etching: the Ge–Ge bond of GeH(OH)₂–GeH₃, attacked in water by HF with H₃O⁺, with 3 further water molecules", "context": "The cluster is a free molecule that stands for one site of germanium, with no lattice to hold it. The etchant is met in acidified HF. Clusters and etchants are crossed systematically, so this needn't be a workable etch, and one step's rate isn't a film's etch rate.", "cluster_smiles": "[OH][GeH:1]([OH])[GeH3:2]", "etchant_smiles": "[FH:3].[OH3+]", "numbered_atoms": "1 is the centre, 2 leaves it, and 3 or an atom like it attacks. Protons on N, O, S and halogens are free to move, so the names are of the starting forms.", "total_charge": 1, "method": {"search": "A learned potential (OrbMol-v2), with a correction for the solvent that we fitted to DFT, searched at random for the complexes, intermediates and saddles, with protons passing directly or by way of the other molecules. It kept only paths on which the named etchant breaks the named bond, though a water may bind the centre too, and which leave the cluster's other bonds whole. So an attack by another of the molecules, on another bond or on a capping group may be faster. Most of that search ran on a quicker network that we taught to copy the potential, which then refined the lowest. All structures are closed shells, so no path by way of radicals, or of the solid's own electrons and holes, was searched.", "structures_and_vibrations": "B3LYP-D4 in PySCF, in a C-PCM continuum of water with SMD's radii (but at least 2 Å for metals), then converged the lowest candidates, followed each saddle downhill to both its ends by relaxations in short steps, and gave the vibrations, by differences of its forces. Its basis is def2-SVP on H to F, and def2-TZVP on heavier atoms without the main groups' f functions, with diffuse functions on N, chalcogens and halogens. Every structure, vibration and energy here is from DFT or beyond. ", "energies": "Final energies are single points by PySCF, in the def2-TZVPD basis with density fitting, in SMD's continuum of water at 25 °C, with SMD18's radii for Br and I and at least 2 Å for each metal. Elements past Kr have def2's scalar-relativistic core potentials, and there is no other relativity, no spin–orbit coupling and no counterpoise correction. The second continuum is C-PCM, with 1.2 times the van der Waals radii (1.32 Å for H, and at least 2.4 Å for metals) and no surface tensions. The values in a vacuum are on the same structures. There most ions with two or more negative charges don't bind their last electrons, which only the basis holds in. CCSD(T) is a composite estimate of its basis limit in a vacuum, with ωB97M-V's solvation energy added: Hartree–Fock in quadruple zeta, MP2's correlation extrapolated from triple and quadruple zeta (both by PySCF), and Psi4's DLPNO-CCSD(T) less its local MP2 in triple zeta, with its normal cut-offs, but for a tight one on pairs and looser ones on triples. The bases are jun-cc-pV(n+d)Z for H, B to F and Al to Cl, cc-pwCVnZ for the d block, and aug-cc-pwCVnZ less its highest diffuse shell for the heavier p block, with core potentials from Cu on. The d block's outer cores and the heavier p block's d shells are correlated, and other cores are frozen. On 14 small reactions of ours, the local approximation was 0.014 eV (0.6% of their mean size) from canonical CCSD(T) on average, and at most 0.04 eV (3%), and bound every complex a little too weakly.", "charges_and_bond_orders": "Charges, Wiberg's bond orders (both in intrinsic atomic orbitals) and frontier levels are ωB97M-V's in SMD. Atoms are numbered by their lines in that point's own structure, and angles are in degrees.", "free_energies": "A free energy adds to each method's energy the zero-point and thermal terms of a rigid rotor and harmonic oscillator, with Grimme's free-rotor entropy for soft modes, at 1 mol/L. Each state is the lowest arrangement that was found for it, with no symmetry number or entropy of conformers, so values are for one bond. Changes of conformer and of hydrogen bonds, the moves of protons away from an intermediate's centre or within the reactants' and products' complexes, and a metal's uptake of water are all taken to be fast.", "barriers_and_rates": "The barrier is the largest rise in free energy along the path, from the separate reactants, their complex, or any intermediate that is reached before that rise's top. B3LYP-D4, with estimated thermal terms, judges which minima off the path are so reached. But where such a minimum seemed deep enough to raise the barrier, and its way in lay within about 30 kJ/mol of that top, ωB97M-V at 25 °C settles it for all methods. Every method's barrier is along the path that is lowest by ωB97M-V, which needn't be its own lowest. Rates are Eyring's, with no tunnelling or recrossing. The continuum is that of pure water at 25 °C at every temperature, which is a rough stand-in for a hot or concentrated bath, and its own entropy is counted in the energy. Bringing molecules together costs a gas's entropy here, so a barrier from the separate reactants probably grows too fast with temperature, by roughly 15 kJ/mol in 100 K, and these rates give no reliable activation energy."}, "known_errors": "These calculations missed their check against measurements, in every method. On 31 measured rates of molecules in water, ωB97M-V's barriers are 13 kJ/mol (17%) off on average, which is over a hundredfold in rate. It orders 49 of 53 clearly different pairs of molecules' rates rightly, but its differences are about as far off as the measured ones are large. Against 19 etch rates of Si, Ge and their compounds, each taken as one site's barrier, it's 27 kJ/mol (30%) off, and orders only 16 of 21 clear pairs rightly, so it doesn't predict selectivities. Its 22 activation energies are 30 kJ/mol (51%) too low on average. No molecule tested an oxidation, fluoride's attack on Si, or any bond of Si or Ge but Si–O, and nothing tested HfO₂, ZrO₂, a low-k film or any III–V compound but AlN. For bonds of Ge, ωB97M-V rightly makes SiGe slower than Si in TMAH, but with a barrier 40 kJ/mol (46%) too high. That of Ge in H₂O₂ is 57 (83%) too high, which wrongly makes it slower than Si there, though it really etches far faster. In our own tests, three new searches in place of the one, with an earlier and less thorough way of following them up, moved 102 barriers by 4 kJ/mol (6%) on average, 13 of them by over 10, and by at most 26. Converging and vibrating the structures again in a triple-zeta basis on every atom moved 21 smaller cases' barriers by 1.2 kJ/mol (1.4%) on average, and by at most 4. The forces leave out the grid's response. Adding it, on a finer grid, moved 34 structures' free energies by 0.3 kJ/mol on average (0.4% of a typical barrier), and by at most 3.", "separate_reactants": {"about": "The zero of every level is the cluster alone at 1 mol/L, and the etchant together with its waters at 1 mol/L, each in the continuum. That leaves out the coming together of HF and H₃O⁺ from a dilute bath, whose free energy is +21 kJ/mol by ωB97M-V at 1 mol/L, from three waters round each.", "cluster": {"centre": "Ge2", "centre's_charge": 1.05, "centre's_neighbours": [{"atoms": "Ge2–Ge4", "group": "GeH₃, which leaves", "length_ang": 2.439, "bond_order": 0.94, "charge": 0.25}, {"atoms": "Ge2–O1", "group": "OH", "length_ang": 1.823, "bond_order": 0.74, "charge": -0.89, "hydrogen_bonds_accepted": 0, "angle_from_the_leaving_atom": 111}, {"atoms": "Ge2–O3", "group": "OH", "length_ang": 1.823, "bond_order": 0.74, "charge": -0.89, "hydrogen_bonds_accepted": 0, "angle_from_the_leaving_atom": 111}, {"atoms": "Ge2–H6", "group": "H", "length_ang": 1.534, "bond_order": 0.93, "charge": -0.1, "angle_from_the_leaving_atom": 121}], "highest_filled_eV": -9.793, "lowest_empty_eV": 1.009}, "etchant_with_its_waters": {"molecules": "HF + H₃O⁺ + 3 H₂O", "highest_filled_eV": -12.274, "imaginary_modes_counted_as_real_per_cm": ["30i"]}}, "mechanism": "associative: the centre takes a new group, and the bond breaks afterwards", "lowest_path_found": [{"point": "the reactants' complex", "molecules": "Ge₂H₆O₂ + HF + H₃O⁺ + 3 H₂O", "free_energy_at_25_C_kJ_per_mol": {"ωB97M-V": 8.3, "PBE0-D3(BJ)": 5.1, "r²SCAN-D4": 9.2, "LC-ωPBE-D3(BJ)": 9.5, "ωB97M-V in C-PCM": 7.9}, "energy_without_thermal_terms_by_ωB97M-V_kJ_per_mol": -57.0, "centre": "Ge2", "centre's_charge": 1.03, "centre's_neighbours": [{"atoms": "Ge2–Ge4", "group": "GeH₃, which leaves", "length_ang": 2.436, "bond_order": 0.95, "charge": 0.3}, {"atoms": "Ge2–O1", "group": "OH", "length_ang": 1.838, "bond_order": 0.7, "charge": -0.79, "hydrogen_bonds_accepted": 1, "angle_from_the_leaving_atom": 109}, {"atoms": "Ge2–O3", "group": "OH", "length_ang": 1.838, "bond_order": 0.71, "charge": -0.81, "hydrogen_bonds_accepted": 1, "angle_from_the_leaving_atom": 107}, {"atoms": "Ge2–H11", "group": "H", "length_ang": 1.533, "bond_order": 0.93, "charge": -0.08, "angle_from_the_leaving_atom": 125}]}, {"point": "saddle 1", "what": "Between the two ends of its descents, Ge2–F5 forms, H16 moves from F5 to O8 and H22 moves from O8 to O9.", "unstable_mode_per_cm": "429i", "that_mode_mostly_changes": ["O8–H22", "O9–H22"], "free_energy_at_25_C_kJ_per_mol": {"ωB97M-V": 65.8, "PBE0-D3(BJ)": 64.8, "r²SCAN-D4": 56.4, "LC-ωPBE-D3(BJ)": 68.5, "ωB97M-V in C-PCM": 72.9}, "energy_without_thermal_terms_by_ωB97M-V_kJ_per_mol": 1.1, "note": "By ωB97M-V, with the thermal terms, it lies under a neighbouring minimum, and so is no barrier from that side.", "centre": "Ge2", "centre's_charge": 1.05, "centre's_neighbours": [{"atoms": "Ge2–Ge4", "group": "GeH₃, which leaves", "length_ang": 2.431, "bond_order": 0.94, "charge": 0.27}, {"atoms": "Ge2–O1", "group": "OH", "length_ang": 1.893, "bond_order": 0.59, "charge": -0.76, "hydrogen_bonds_accepted": 2, "angle_from_the_leaving_atom": 113}, {"atoms": "Ge2–O3", "group": "OH", "length_ang": 1.872, "bond_order": 0.66, "charge": -0.93, "hydrogen_bonds_accepted": 0, "angle_from_the_leaving_atom": 104}, {"atoms": "Ge2–F5", "group": "F", "length_ang": 2.216, "bond_order": 0.23, "charge": -0.66, "hydrogen_bonds_accepted": 1, "angle_from_the_leaving_atom": 82}, {"atoms": "Ge2–H11", "group": "H", "length_ang": 1.53, "bond_order": 0.91, "charge": -0.1, "angle_from_the_leaving_atom": 130}], "other_changing_bonds": [{"atoms": "F5–H16", "length_ang": 1.388, "bond_order": 0.22}, {"atoms": "O8–H16", "length_ang": 1.049, "bond_order": 0.61}, {"atoms": "O8–H22", "length_ang": 1.269, "bond_order": 0.37}, {"atoms": "O9–H22", "length_ang": 1.155, "bond_order": 0.47}]}, {"point": "intermediate 1", "what": "an adduct", "molecules": "Ge₂H₆O₂F⁻ + 2 H₃O⁺ + 2 H₂O", "free_energy_at_25_C_kJ_per_mol": {"ωB97M-V": 69.0, "PBE0-D3(BJ)": 68.7, "r²SCAN-D4": 60.8, "LC-ωPBE-D3(BJ)": 72.8, "ωB97M-V in C-PCM": 76.9}, "energy_without_thermal_terms_by_ωB97M-V_kJ_per_mol": 1.1, "centre": "Ge2", "centre's_charge": 1.05, "centre's_neighbours": [{"atoms": "Ge2–Ge4", "group": "GeH₃, which leaves", "length_ang": 2.432, "bond_order": 0.94, "charge": 0.26}, {"atoms": "Ge2–O1", "group": "OH", "length_ang": 1.897, "bond_order": 0.58, "charge": -0.75, "hydrogen_bonds_accepted": 2, "angle_from_the_leaving_atom": 113}, {"atoms": "Ge2–O3", "group": "OH", "length_ang": 1.883, "bond_order": 0.64, "charge": -0.93, "hydrogen_bonds_accepted": 0, "angle_from_the_leaving_atom": 103}, {"atoms": "Ge2–F5", "group": "F", "length_ang": 2.151, "bond_order": 0.26, "charge": -0.67, "hydrogen_bonds_accepted": 1, "angle_from_the_leaving_atom": 83}, {"atoms": "Ge2–H11", "group": "H", "length_ang": 1.531, "bond_order": 0.91, "charge": -0.1, "angle_from_the_leaving_atom": 131}]}, {"point": "saddle 2", "what": "Between the two ends of its descents, Ge2–Ge4 breaks.", "unstable_mode_per_cm": "70i", "that_mode_mostly_changes": ["Ge2–Ge4"], "free_energy_at_25_C_kJ_per_mol": {"ωB97M-V": 155.0, "PBE0-D3(BJ)": 158.8, "r²SCAN-D4": 153.7, "LC-ωPBE-D3(BJ)": 176.8, "ωB97M-V in C-PCM": 177.4}, "energy_without_thermal_terms_by_ωB97M-V_kJ_per_mol": 87.6, "centre": "Ge2", "centre's_charge": 1.53, "centre's_neighbours": [{"atoms": "Ge2–Ge4", "group": "GeH₃, which leaves", "length_ang": 3.499, "bond_order": 0.11, "charge": -0.38}, {"atoms": "Ge2–O1", "group": "OH", "length_ang": 1.789, "bond_order": 0.75, "charge": -0.81, "hydrogen_bonds_accepted": 1, "angle_from_the_leaving_atom": 69}, {"atoms": "Ge2–O3", "group": "OH", "length_ang": 1.796, "bond_order": 0.73, "charge": -0.81, "hydrogen_bonds_accepted": 1, "angle_from_the_leaving_atom": 83}, {"atoms": "Ge2–F5", "group": "F", "length_ang": 1.792, "bond_order": 0.59, "charge": -0.57, "hydrogen_bonds_accepted": 1, "angle_from_the_leaving_atom": 167}, {"atoms": "Ge2–H11", "group": "H", "length_ang": 1.515, "bond_order": 0.9, "charge": -0.05, "angle_from_the_leaving_atom": 81}], "other_imaginary_modes_counted_as_real_per_cm": ["16i"]}, {"point": "intermediate 2", "what": "an intermediate with the bond broken and a new group on the centre", "molecules": "GeH₃O₂F + GeH₃⁻ + 2 H₃O⁺ + 2 H₂O", "free_energy_at_25_C_kJ_per_mol": {"ωB97M-V": 149.0, "PBE0-D3(BJ)": 148.7, "r²SCAN-D4": 142.6, "LC-ωPBE-D3(BJ)": 169.9, "ωB97M-V in C-PCM": 176.1}, "energy_without_thermal_terms_by_ωB97M-V_kJ_per_mol": 78.1, "centre": "Ge2", "centre's_charge": 1.58, "centre's_neighbours": [{"atoms": "Ge2–Ge4", "group": "GeH₃, which leaves", "length_ang": 4.272, "bond_order": 0, "charge": -0.33}, {"atoms": "Ge2–O1", "group": "OH", "length_ang": 1.772, "bond_order": 0.79, "charge": -0.82, "hydrogen_bonds_accepted": 1, "angle_from_the_leaving_atom": 44}, {"atoms": "Ge2–O3", "group": "OH", "length_ang": 1.794, "bond_order": 0.74, "charge": -0.81, "hydrogen_bonds_accepted": 1, "angle_from_the_leaving_atom": 75}, {"atoms": "Ge2–F5", "group": "F", "length_ang": 1.782, "bond_order": 0.61, "charge": -0.57, "hydrogen_bonds_accepted": 1, "angle_from_the_leaving_atom": 139}, {"atoms": "Ge2–H11", "group": "H", "length_ang": 1.517, "bond_order": 0.9, "charge": -0.05, "angle_from_the_leaving_atom": 108}]}, {"point": "saddle 3", "what": "Between the two ends of its descents, H19 moves from O9 to O8 and H22 moves from O8 to Ge4.", "unstable_mode_per_cm": "621i", "that_mode_mostly_changes": ["O9–H19", "O8–H19"], "free_energy_at_25_C_kJ_per_mol": {"ωB97M-V": 149.3, "PBE0-D3(BJ)": 144.7, "r²SCAN-D4": 137.7, "LC-ωPBE-D3(BJ)": 163.8, "ωB97M-V in C-PCM": 169.0}, "energy_without_thermal_terms_by_ωB97M-V_kJ_per_mol": 93.1, "centre": "Ge2", "centre's_charge": 1.6, "centre's_neighbours": [{"atoms": "Ge2–Ge4", "group": "GeH₃, which leaves", "length_ang": 4.707, "bond_order": 0, "charge": -0.29}, {"atoms": "Ge2–O1", "group": "OH", "length_ang": 1.796, "bond_order": 0.73, "charge": -0.8, "hydrogen_bonds_accepted": 2, "angle_from_the_leaving_atom": 97}, {"atoms": "Ge2–O3", "group": "OH", "length_ang": 1.777, "bond_order": 0.77, "charge": -0.8, "hydrogen_bonds_accepted": 1, "angle_from_the_leaving_atom": 42}, {"atoms": "Ge2–F5", "group": "F", "length_ang": 1.766, "bond_order": 0.63, "charge": -0.58, "hydrogen_bonds_accepted": 0, "angle_from_the_leaving_atom": 143}, {"atoms": "Ge2–H11", "group": "H", "length_ang": 1.516, "bond_order": 0.89, "charge": -0.06, "angle_from_the_leaving_atom": 86}], "other_changing_bonds": [{"atoms": "Ge4–H22", "length_ang": 2.108, "bond_order": 0.29}, {"atoms": "O8–H19", "length_ang": 1.191, "bond_order": 0.44}, {"atoms": "O8–H22", "length_ang": 1.068, "bond_order": 0.59}, {"atoms": "O9–H19", "length_ang": 1.227, "bond_order": 0.4}], "other_imaginary_modes_counted_as_real_per_cm": ["23i"]}, {"point": "the products' complex", "molecules": "GeH₃O₂F + GeH₄ + H₃O⁺ + 3 H₂O", "free_energy_at_25_C_kJ_per_mol": {"ωB97M-V": -0.4, "PBE0-D3(BJ)": 13.9, "r²SCAN-D4": 5.4, "LC-ωPBE-D3(BJ)": 7.5, "ωB97M-V in C-PCM": 9.9}, "energy_without_thermal_terms_by_ωB97M-V_kJ_per_mol": -60.1, "centre": "Ge2", "centre's_charge": 1.56, "centre's_neighbours": [{"atoms": "Ge2–Ge4", "group": "GeH₄, which leaves", "length_ang": 4.28, "bond_order": 0, "charge": 0.39}, {"atoms": "Ge2–O1", "group": "OH", "length_ang": 1.756, "bond_order": 0.86, "charge": -0.87, "hydrogen_bonds_accepted": 0}, {"atoms": "Ge2–O3", "group": "OH", "length_ang": 1.799, "bond_order": 0.72, "charge": -0.81, "hydrogen_bonds_accepted": 1}, {"atoms": "Ge2–F5", "group": "F", "length_ang": 1.784, "bond_order": 0.6, "charge": -0.57, "hydrogen_bonds_accepted": 1}, {"atoms": "Ge2–H11", "group": "H", "length_ang": 1.516, "bond_order": 0.9, "charge": -0.06}], "imaginary_modes_counted_as_real_per_cm": ["16i"]}], "barrier": {"at_25_C_kJ_per_mol": {"ωB97M-V": 158.7, "PBE0-D3(BJ)": 158.8, "r²SCAN-D4": 153.7, "LC-ωPBE-D3(BJ)": 176.8, "ωB97M-V in C-PCM": 181.1}, "range_over_the_methods_kJ_per_mol": 27.4, "that_range_as_percent_of_ωB97M-V's_barrier": 17, "by_ωB97M-V_it_runs": "from intermediate 4, a side well that is reached more easily than that top, to saddle 2", "its_parts_by_ωB97M-V_kJ_per_mol": {"energy_in_a_vacuum": 311.8, "the_continuum": -153.6, "zero_point_energy": -1.8, "thermal_enthalpy": -4.7, "minus_T_times_entropy": 6.9}, "the_same_rise_by_the_structures'_B3LYP-D4_kJ_per_mol": 167.0}, "rates": [{"celsius": 25, "barrier_by_ωB97M-V_kJ_per_mol": 158.7, "log10_of_the_rate_per_second_with_1_mol_per_L_of_etchant_with_its_parts_together": {"ωB97M-V": -15.0, "PBE0-D3(BJ)": -15.0, "r²SCAN-D4": -14.1, "LC-ωPBE-D3(BJ)": -18.2, "ωB97M-V in C-PCM": -18.9}}, {"celsius": 80, "barrier_by_ωB97M-V_kJ_per_mol": 165.4, "log10_of_the_rate_per_second_with_1_mol_per_L_of_etchant_with_its_parts_together": {"ωB97M-V": -11.6, "PBE0-D3(BJ)": -12.1, "r²SCAN-D4": -11.4, "LC-ωPBE-D3(BJ)": -14.8, "ωB97M-V in C-PCM": -14.9}}], "another_path": {"mechanism": "associative: the centre takes a new group, and the bond breaks afterwards", "points": ["the reactants' complex", {"point": "saddle 4", "what": "Between the two ends of its descents, Ge2–F5 forms, H19 moves from O7 to O1 and H20 moves from F5 to O7.", "unstable_mode_per_cm": "174i", "that_mode_mostly_changes": ["F5–H20", "Ge2–F5", "O7–H20", "O1–H19"], "free_energy_at_25_C_kJ_per_mol": {"ωB97M-V": 29.3, "PBE0-D3(BJ)": 36.1, "r²SCAN-D4": 33.0, "LC-ωPBE-D3(BJ)": 36.0, "ωB97M-V in C-PCM": 24.7}, "energy_without_thermal_terms_by_ωB97M-V_kJ_per_mol": -29.3, "centre": "Ge2", "centre's_charge": 1.01, "centre's_neighbours": [{"atoms": "Ge2–Ge4", "group": "GeH₃, which leaves", "length_ang": 2.432, "bond_order": 0.94, "charge": 0.31}, {"atoms": "Ge2–O1", "group": "OH", "length_ang": 1.826, "bond_order": 0.74, "charge": -0.83, "hydrogen_bonds_accepted": 1, "angle_from_the_leaving_atom": 117}, {"atoms": "Ge2–O3", "group": "OH₂", "length_ang": 2.026, "bond_order": 0.44, "charge": -0.7, "hydrogen_bonds_accepted": 0, "angle_from_the_leaving_atom": 97}, {"atoms": "Ge2–F5", "group": "F", "length_ang": 2.238, "bond_order": 0.23, "charge": -0.61, "hydrogen_bonds_accepted": 1, "angle_from_the_leaving_atom": 85}, {"atoms": "Ge2–H11", "group": "H", "length_ang": 1.525, "bond_order": 0.93, "charge": -0.07, "angle_from_the_leaving_atom": 132}], "other_changing_bonds": [{"atoms": "O1–H19", "length_ang": 1.581, "bond_order": 0.17}, {"atoms": "F5–H20", "length_ang": 1.247, "bond_order": 0.32}, {"atoms": "O7–H19", "length_ang": 1.024, "bond_order": 0.66}, {"atoms": "O7–H20", "length_ang": 1.124, "bond_order": 0.5}]}, {"point": "intermediate 3", "what": "an adduct", "molecules": "Ge₂H₈O₂F⁺ + 4 H₂O", "free_energy_at_25_C_kJ_per_mol": {"ωB97M-V": 1.2, "PBE0-D3(BJ)": 10.5, "r²SCAN-D4": 9.6, "LC-ωPBE-D3(BJ)": 10.8, "ωB97M-V in C-PCM": -0.8}, "energy_without_thermal_terms_by_ωB97M-V_kJ_per_mol": -62.8, "centre": "Ge2", "centre's_charge": 1.05, "centre's_neighbours": [{"atoms": "Ge2–Ge4", "group": "GeH₃, which leaves", "length_ang": 2.438, "bond_order": 0.95, "charge": 0.32}, {"atoms": "Ge2–O1", "group": "OH₂", "length_ang": 1.885, "bond_order": 0.6, "charge": -0.69, "hydrogen_bonds_accepted": 0, "angle_from_the_leaving_atom": 114}, {"atoms": "Ge2–O3", "group": "OH₂", "length_ang": 2.288, "bond_order": 0.26, "charge": -0.72, "hydrogen_bonds_accepted": 0, "angle_from_the_leaving_atom": 89}, {"atoms": "Ge2–F5", "group": "F", "length_ang": 1.88, "bond_order": 0.48, "charge": -0.61, "hydrogen_bonds_accepted": 1, "angle_from_the_leaving_atom": 96}, {"atoms": "Ge2–H11", "group": "H", "length_ang": 1.525, "bond_order": 0.92, "charge": -0.07, "angle_from_the_leaving_atom": 136}]}, {"point": "saddle 5", "what": "Between the two ends of its descents, Ge2–Ge4 breaks, H20 moves from O1 to O7 and H23 moves from O3 to O8.", "unstable_mode_per_cm": "58i", "that_mode_mostly_changes": ["Ge2–Ge4"], "free_energy_at_25_C_kJ_per_mol": {"ωB97M-V": 158.0, "PBE0-D3(BJ)": 158.9, "r²SCAN-D4": 155.9, "LC-ωPBE-D3(BJ)": 179.7, "ωB97M-V in C-PCM": 177.6}, "energy_without_thermal_terms_by_ωB97M-V_kJ_per_mol": 81.3, "centre": "Ge2", "centre's_charge": 1.54, "centre's_neighbours": [{"atoms": "Ge2–Ge4", "group": "GeH₃, which leaves", "length_ang": 3.491, "bond_order": 0.11, "charge": -0.36}, {"atoms": "Ge2–O1", "group": "OH", "length_ang": 1.8, "bond_order": 0.72, "charge": -0.8, "hydrogen_bonds_accepted": 1, "angle_from_the_leaving_atom": 72}, {"atoms": "Ge2–O3", "group": "OH", "length_ang": 1.801, "bond_order": 0.72, "charge": -0.8, "hydrogen_bonds_accepted": 1, "angle_from_the_leaving_atom": 71}, {"atoms": "Ge2–F5", "group": "F", "length_ang": 1.769, "bond_order": 0.63, "charge": -0.58, "hydrogen_bonds_accepted": 0, "angle_from_the_leaving_atom": 159}, {"atoms": "Ge2–H11", "group": "H", "length_ang": 1.516, "bond_order": 0.89, "charge": -0.06, "angle_from_the_leaving_atom": 91}], "other_changing_bonds": [{"atoms": "O1–H20", "length_ang": 1.538, "bond_order": 0.18}, {"atoms": "O3–H23", "length_ang": 1.535, "bond_order": 0.18}, {"atoms": "O7–H20", "length_ang": 1.028, "bond_order": 0.65}, {"atoms": "O8–H23", "length_ang": 1.029, "bond_order": 0.64}]}, "intermediate 2", "saddle 3", "the products' complex"], "barrier_at_25_C_kJ_per_mol": {"ωB97M-V": 161.7, "PBE0-D3(BJ)": 158.9, "r²SCAN-D4": 155.9, "LC-ωPBE-D3(BJ)": 179.7, "ωB97M-V in C-PCM": 181.2}}, "other_minima": [{"point": "intermediate 4", "what": "an adduct", "molecules": "Ge₂H₇O₂F + H₃O⁺ + 3 H₂O", "free_energy_at_25_C_kJ_per_mol": {"ωB97M-V": -3.7, "PBE0-D3(BJ)": 4.4, "r²SCAN-D4": 3.6, "LC-ωPBE-D3(BJ)": 4.1, "ωB97M-V in C-PCM": -3.7}, "energy_without_thermal_terms_by_ωB97M-V_kJ_per_mol": -70.7, "centre": "Ge2", "centre's_charge": 1.06, "centre's_neighbours": [{"atoms": "Ge2–Ge4", "group": "GeH₃, which leaves", "length_ang": 2.437, "bond_order": 0.95, "charge": 0.29}, {"atoms": "Ge2–O1", "group": "OH₂", "length_ang": 2.49, "bond_order": 0.17, "charge": -0.75, "hydrogen_bonds_accepted": 0, "angle_from_the_leaving_atom": 85}, {"atoms": "Ge2–O3", "group": "OH", "length_ang": 1.834, "bond_order": 0.71, "charge": -0.8, "hydrogen_bonds_accepted": 1, "angle_from_the_leaving_atom": 117}, {"atoms": "Ge2–F5", "group": "F", "length_ang": 1.864, "bond_order": 0.5, "charge": -0.61, "hydrogen_bonds_accepted": 1, "angle_from_the_leaving_atom": 100}, {"atoms": "Ge2–H11", "group": "H", "length_ang": 1.53, "bond_order": 0.92, "charge": -0.08, "angle_from_the_leaving_atom": 128}]}], "net_reaction": {"about": "That bond's reaction with the neutral reagent, between separate molecules in the continuum with no explicit water, each at 1 mol/L but for water, which is pure. Against eight measured equilibria, ωB97M-V's net reactions are 28 kJ/mol (109%) too favourable for the four in which HF replaces a borate's OH, and 6 (47%) off on average for the rest. Against the NBS tables (Wagman et al., J. Phys. Chem. Ref. Data 11, Suppl. 2, 1982), ωB97M-V in SMD hydrates a lone HF 14 kJ/mol (43%) too weakly, and a water 4 kJ/mol (16%) too strongly, which by itself makes the side with HF too high.", "smiles": "F + [OH][GeH]([OH])[GeH3] >> [GeH4] + [OH][GeH]([OH])[F]", "free_energy_at_25_C_kJ_per_mol": {"ωB97M-V": -50.1, "PBE0-D3(BJ)": -37.2, "r²SCAN-D4": -51.2, "LC-ωPBE-D3(BJ)": -47.0, "CCSD(T)": -43.2, "ωB97M-V in C-PCM": -51.4}, "energy_without_thermal_terms_by_ωB97M-V_kJ_per_mol": -40.7}, "other_saddles_or_held_points": {"about": "These are the structures' own B3LYP-D4 energies, with no thermal terms, above the reactants' complex. None is on the paths above.", "list": [{"between": ["the reactants' complex", "intermediate 4"], "is_a_saddle": true, "energy_kJ_per_mol": 24.4, "changing_bonds_ang": ["Ge–F 2.35", "F–H 1.10", "O–H 1.26"]}, {"between": ["intermediate 4", "intermediate 2"], "is_a_saddle": true, "energy_kJ_per_mol": 163.8, "changing_bonds_ang": ["O–H 1.47", "Ge–Ge 3.42", "O–H 1.05"]}, {"between": ["the products' complex", "intermediate 4"], "is_a_saddle": true, "energy_kJ_per_mol": 169.9, "changing_bonds_ang": ["O–H 1.47", "Ge–Ge 3.30", "Ge–H 2.23", "O–H 1.03", "O–H 1.05"]}]}, "starts_in_the_search": 8040, "series": ["Ge–GeH₃, with H or OH on the centre, in which what changes is the number of OH groups on the centre", "GeH(OH)₂–GeH₃ with each etchant"], "structures_ang": {"the separate cluster": ["O -1.047 -1.792 -0.688", "Ge -0.960 -0.060 -0.128", "O -1.459 -0.061 1.626", "Ge 1.295 0.834 -0.391", "H -0.234 -2.281 -0.481", "H -2.161 0.590 -0.828", "H -0.713 -0.266 2.212", "H 1.329 2.286 0.114", "H 2.259 -0.032 0.440", "H 1.692 0.783 -1.876"], "the reactants' complex": ["O 0.438 1.711 0.009", "Ge 1.555 0.907 -1.210", "O 0.434 -0.130 -2.234", "Ge 3.067 -0.609 -0.048", "F -1.728 2.572 -0.555", "O -1.438 -1.412 -1.021", "O -0.523 -2.075 1.269", "O 0.432 0.273 2.318", "O -3.279 0.355 -0.742", "H 0.395 1.220 0.870", "H 2.001 2.063 -2.114", "H 0.042 0.362 -2.974", "H 4.335 -0.774 -0.898", "H 3.401 0.007 1.319", "H 2.341 -1.951 0.118", "H -0.790 2.204 -0.323", "H -2.193 -0.729 -0.882", "H -0.685 -0.922 -1.512", "H -1.081 -1.681 -0.090", "H -1.218 -2.430 1.846", "H -0.191 -1.261 1.720", "H -0.070 0.643 3.063", "H 1.348 0.202 2.636", "H -3.796 0.250 0.073", "H -2.797 1.207 -0.639"], "saddle 1": ["O 0.826 0.236 -1.091", "Ge 0.315 1.977 -0.553", "O 1.767 2.802 -1.400", "Ge 0.688 2.394 1.813", "F -1.431 0.857 0.228", "O -1.993 -2.724 -0.778", "O -0.863 -1.151 -2.368", "O -1.170 -1.257 1.397", "O 1.182 -1.426 0.888", "H 1.622 0.317 -1.646", "H -0.755 2.530 -1.496", "H 2.568 2.775 -0.856", "H -0.500 3.188 2.385", "H 1.986 3.203 2.010", "H 0.807 1.049 2.550", "H -1.343 -0.323 0.954", "H -1.605 -3.614 -0.790", "H -1.790 -2.356 0.113", "H -1.318 -1.845 -1.713", "H -0.391 -1.646 -3.062", "H -0.163 -0.578 -1.845", "H 0.080 -1.396 1.236", "H -1.427 -1.214 2.332", "H 1.734 -1.025 1.581", "H 1.172 -0.773 0.110"], "intermediate 1": ["O 0.873 0.249 -1.018", "Ge 0.329 1.993 -0.505", "O 1.791 2.806 -1.369", "Ge 0.736 2.454 1.848", "F -1.360 0.911 0.271", "O -1.966 -2.702 -0.754", "O -0.917 -1.225 -2.436", "O -1.287 -1.343 1.291", "O 1.222 -1.347 0.837", "H 1.679 0.331 -1.558", "H -0.715 2.546 -1.478", "H 2.594 2.778 -0.827", "H -0.451 3.235 2.438", "H 2.028 3.278 2.025", "H 0.882 1.114 2.594", "H -1.386 -0.384 0.939", "H -1.542 -3.578 -0.745", "H -1.749 -2.238 0.140", "H -1.496 -2.101 -1.520", "H -0.421 -1.704 -3.120", "H -0.249 -0.666 -1.954", "H 0.260 -1.442 1.178", "H -1.724 -1.404 2.155", "H 1.737 -0.919 1.545", "H 1.132 -0.642 0.023"], "saddle 2": ["O -0.838 -0.563 1.470", "Ge -1.255 -1.603 0.076", "O -0.810 -0.723 -1.424", "Ge -3.570 0.996 0.429", "F 0.098 -2.768 0.227", "O 2.558 -1.512 0.105", "O 1.550 0.351 1.646", "O 1.602 0.113 -1.706", "O 1.626 2.257 -0.176", "H -1.570 0.120 1.475", "H -2.528 -2.424 0.037", "H -1.309 -0.997 -2.213", "H -3.437 2.423 -0.272", "H -4.451 0.341 -0.729", "H -4.803 1.386 1.362", "H 0.627 -0.199 -1.671", "H 3.428 -1.940 0.140", "H 2.072 -0.371 1.168", "H 1.880 -2.218 0.160", "H 0.573 0.024 1.619", "H 1.595 1.159 1.045", "H 2.098 -0.536 -1.109", "H 1.631 1.002 -1.227", "H 2.393 2.853 -0.206", "H 0.840 2.829 -0.226"], "intermediate 2": ["O -1.061 -1.034 1.164", "Ge -1.012 -2.224 -0.148", "O -0.701 -1.291 -1.648", "Ge -2.845 1.577 0.514", "F 0.530 -3.051 0.188", "O 2.641 -1.202 0.177", "O 1.095 0.244 1.724", "O 1.378 0.236 -1.621", "O 0.695 2.173 -0.007", "H -1.719 -0.257 0.983", "H -2.109 -3.266 -0.253", "H -0.865 -1.788 -2.469", "H -1.884 2.745 -0.042", "H -3.904 1.726 -0.666", "H -3.608 2.525 1.542", "H 0.539 -0.340 -1.709", "H 3.593 -1.378 0.248", "H 1.815 -0.289 1.260", "H 2.184 -2.066 0.175", "H 0.230 -0.294 1.564", "H 0.981 1.081 1.168", "H 1.993 -0.297 -1.021", "H 1.113 1.057 -1.086", "H 1.185 3.011 -0.010", "H -0.263 2.405 -0.026"], "saddle 3": ["O 1.183 -1.236 -1.433", "Ge 0.089 -0.206 -2.417", "O -1.203 0.271 -1.293", "Ge -0.651 3.137 0.813", "F -0.731 -1.367 -3.466", "O -0.127 -3.099 0.177", "O -1.581 -1.154 0.840", "O 0.135 0.407 2.212", "O 2.057 -0.391 0.984", "H 1.956 -1.553 -1.934", "H 0.746 0.887 -3.237", "H -1.174 1.226 -1.042", "H 0.381 4.258 0.368", "H -1.841 4.112 1.201", "H -1.186 2.839 -0.672", "H -1.514 -0.585 -0.002", "H -0.593 -3.798 -0.310", "H 0.411 -2.617 -0.492", "H 1.107 0.032 1.635", "H -1.032 -2.019 0.614", "H -1.051 -0.653 1.518", "H -0.118 1.375 1.840", "H 0.293 0.480 3.170", "H 1.744 -0.670 0.080", "H 2.701 0.325 0.846"], "the products' complex": ["O 0.070 -1.644 1.489", "Ge -0.076 -2.503 -0.035", "O -0.585 -1.444 -1.398", "Ge -3.061 0.450 0.793", "F 1.587 -2.829 -0.592", "O 0.945 0.590 -1.922", "O 0.186 2.458 -0.252", "O 2.943 -0.285 -0.635", "O 1.471 0.676 1.465", "H -2.108 0.763 1.958", "H -0.839 -3.806 0.092", "H -1.539 -1.251 -1.395", "H -2.588 1.194 -0.470", "H -3.062 -1.063 0.515", "H -4.485 0.912 1.149", "H 2.772 -1.245 -0.627", "H 1.823 0.253 -1.467", "H 0.622 1.361 -1.351", "H 0.286 -0.167 -1.775", "H -0.779 2.540 -0.167", "H 0.514 3.360 -0.404", "H 1.722 1.023 2.335", "H 2.614 0.030 0.241", "H 1.005 1.406 0.999", "H 0.560 -0.779 1.454"], "saddle 4": ["O 1.157 0.261 -0.774", "Ge 0.496 -1.219 0.066", "O 0.098 -0.238 1.794", "Ge -1.789 -1.859 -0.465", "F 1.022 -2.383 -1.772", "O -0.871 2.031 -1.005", "O 2.118 -0.666 -2.936", "O -1.971 1.431 1.484", "O 2.218 1.032 2.705", "H 0.433 0.936 -0.899", "H 1.651 -1.987 0.699", "H 0.887 0.270 2.161", "H -1.860 -3.393 -0.499", "H -2.746 -1.293 0.596", "H -2.102 -1.273 -1.850", "H -0.669 0.400 1.739", "H -1.357 1.868 -0.166", "H -1.484 1.767 -1.708", "H 1.818 -0.047 -2.177", "H 1.615 -1.581 -2.520", "H 1.660 -0.383 -3.748", "H -2.816 0.952 1.494", "H -2.078 2.161 2.115", "H 2.481 1.747 2.103", "H 2.089 1.465 3.564"], "intermediate 3": ["O 0.583 -0.764 0.235", "Ge -0.436 -0.095 -1.203", "O 1.418 1.201 -1.551", "Ge -1.678 1.934 -0.675", "F -1.843 -1.294 -0.862", "O 0.303 -3.127 1.118", "O 1.686 2.988 0.497", "O 0.970 0.898 2.122", "O -1.632 -3.966 -0.569", "H 0.445 -1.734 0.580", "H 0.049 -0.786 -2.475", "H 2.530 3.435 0.668", "H -3.010 1.846 -1.434", "H -0.873 3.168 -1.096", "H -1.912 1.911 0.843", "H 0.147 1.101 2.593", "H -0.383 -3.571 0.552", "H 0.719 -0.115 1.028", "H 1.120 -3.635 0.992", "H -1.839 -3.023 -0.752", "H 1.596 1.860 -0.833", "H 1.207 1.725 1.635", "H 2.228 0.672 -1.633", "H 1.035 3.700 0.379", "H -2.433 -4.329 -0.160"], "saddle 5": ["O -0.685 -0.820 1.732", "Ge -1.366 -1.890 0.454", "O -1.142 -1.268 -1.220", "Ge -2.902 1.232 0.165", "F -0.088 -3.111 0.445", "O 2.856 -1.216 -0.288", "O 1.534 0.397 1.326", "O 1.068 -0.179 -1.921", "O 0.705 2.028 -0.548", "H -1.313 -0.102 1.962", "H -2.695 -2.545 0.779", "H -1.790 -0.526 -1.306", "H -4.210 2.129 0.274", "H -2.522 1.336 1.725", "H -1.933 2.449 -0.250", "H 1.807 -0.625 -1.399", "H 3.803 -1.071 -0.452", "H 2.125 -0.232 0.804", "H 2.757 -2.166 -0.105", "H 0.667 -0.118 1.523", "H 1.267 1.127 0.678", "H 0.963 0.742 -1.518", "H 0.199 -0.672 -1.670", "H -0.253 2.229 -0.446", "H 1.145 2.872 -0.744"], "intermediate 4": ["O 0.178 -2.736 0.485", "Ge -0.504 -0.710 1.762", "O -1.806 -0.684 0.471", "Ge 1.686 0.149 1.126", "F -1.187 0.786 2.637", "O 0.954 -1.770 -2.034", "O -0.257 2.366 -1.494", "O -1.006 -0.029 -1.848", "O -0.862 3.017 1.064", "H 0.924 -3.193 0.903", "H -0.830 -1.774 2.813", "H -0.758 2.987 -2.046", "H 1.930 1.456 1.897", "H 1.714 0.394 -0.386", "H 2.723 -0.914 1.519", "H -0.215 -0.633 -2.007", "H 1.843 -1.379 -2.008", "H 0.500 -2.480 -0.409", "H 0.950 -2.360 -2.805", "H -0.144 3.523 1.474", "H -0.678 0.952 -1.742", "H -1.377 -0.307 -0.925", "H -2.309 -1.514 0.447", "H -0.472 2.609 -0.553", "H -0.995 2.247 1.658"]}, "run_times": ["search by a learned potential (OrbMol-v2) plus a model of solvation (25 atoms): 693 s on 32 vCPUs (AMD EPYC).", "convergence of saddles, with the descents to their ends, by B3LYP-D4 in C-PCM water, in PySCF, 8 runs (25 atoms): 581 to 1,181 s each on 8 vCPUs (AMD EPYC, Intel Xeon).", "relaxation of the lowest candidates by B3LYP-D4 in C-PCM water, in PySCF, 9 runs (25 atoms): 56 to 2,982 s each on 8 vCPUs (AMD EPYC, Intel Xeon).", "vibrations by B3LYP-D4 in C-PCM water, in PySCF, 11 runs (25 atoms): 622 to 1,078 s each on 16 vCPUs (AMD EPYC).", "def2-TZVPD single points in PySCF, in four functionals in SMD water, and in ωB97M-V also in C-PCM and a vacuum, 20 runs (2 to 25 atoms): 11 to 1,203 s each on 4 vCPUs (AMD EPYC, Intel Xeon).", "search by a learned potential (OrbMol-v2) plus a model of solvation, 4 runs (2 to 10 atoms): 11 to 240 s each on 4 vCPUs (AMD EPYC).", "relaxation of the lowest candidates by B3LYP-D4 in C-PCM water, in PySCF, 5 runs (2 to 15 atoms): 12 to 165 s each on 4 vCPUs (AMD EPYC, Intel Xeon).", "vibrations by B3LYP-D4 in C-PCM water, in PySCF, 5 runs (2 to 15 atoms): 7 to 311 s each on 4 vCPUs (AMD EPYC).", "search by a learned potential (OrbMol-v2) plus a model of solvation (15 atoms): 392 s on 16 vCPUs (AMD EPYC)."]}